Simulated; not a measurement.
{"formula": "Tc", "space_group": "P6_3/mmc", "property": "the elastic constants, and the bulk, shear and Young's moduli", "method": {"name": "small strains, starting from the crystal as relaxed in revPBE", "program": "our DFT code", "run_in": "revPBE", "as_run": ["Our DFT code strained the relaxed crystal, in revPBE."], "in_general": "The cell is strained slightly along each independent direction, its atoms are relaxed, and the elastic constants are read from the stresses, in the ground state's own method and magnetic order. The moduli are Hill's means for a dense polycrystal at 0 K. They say how a perfect crystal gives at first, and nothing of when it yields or breaks. Our DFT code, VASP or ABINIT gives the forces and stresses, and our own scripts fit the constants to them. Outside our DFT code they also relax the atoms, and they correct VASP's stress for its cutoff."}, "notes": ["Our DFT code strained the relaxed crystal, in revPBE."], "values": {"bulk_modulus_in_GPa": 290, "shear_modulus_in_GPa": 130, "Young's_modulus_in_GPa": 339}, "structure": {"cell": {"a": 2.761, "c": 4.416}, "sites": [["Tc", "2c", "1/3", "2/3", 0.25]], "relaxed_in": "revPBE", "starting_structure": "a measured one from the Crystallography Open Database"}, "notes_on_the_results": {"notes": ["Elastic constants in GPa (atoms relaxed under strains of about 2%, x along a and y in the plane of a and b): C₁₁ = 470, C₁₂ = 222, C₁₃ = 173, C₃₃ = 531, C₄₄ = 117.", "A polycrystal, by Hill's mean: bulk modulus 290 GPa, shear modulus 130 GPa, Young's modulus 339 GPa, Poisson's ratio 0.30."]}, "run_times": {"this_calculation": ["Our DFT code, revPBE relaxation in a fixed cell for the elastic constants, 2 runs (2 atoms, 15,979 k-points, 1 step): 7 to 8 s each on 4 vCPUs (AMD EPYC).", "Our DFT code, revPBE relaxation in a fixed cell for the elastic constants, 2 runs (2 atoms, 15,979 k-points): 67 s (10 steps) and 71 s (8 steps) on 16 vCPUs (AMD EPYC).", "Together these used 38 vCPU-minutes."]}}